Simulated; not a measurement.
{"material": "amorphous Y₆₅Sr₃₀Al₅ oxide", "family": "amorphous high-κ oxides", "design": {"base": "Y", "second": "Al", "second_percent": 5, "third": "Sr", "third_percent": 30, "fourth": null, "fourth_percent": 0, "nitrogen": 0}, "nominal_atomic_percent": {"Al": 2.13, "O": 57.45, "Sr": 12.77, "Y": 27.66}, "method": "One cell of this glass, which learned potentials quenched from the melt and DFT then relaxed. One cell's values scatter about the glass's. Springs kept the hot anions from pairing. So fast a quench leaves more disorder than a real glass has, and the composition may really crystallise or unmix. VASP then calculated the cells in r²SCAN+rVV10 at one k-point, without spin. A cell counts as relaxed if no force is over 0.15 eV/Å. A learned potential proposes how the ions follow a strain or a field, and directions in which it slides are pinned. That can leave one cell's modulus a fifth too high. The moduli are Voigt's averages, an upper bound. Neighbours are counted within 1.32 times the cation's usual distance to its three nearest anions, and their means are over the cations. The mean bond length averages each kind of bond's median. The formation energy is from the elements' crystals and molecules, whose runs had their own cutoff and k-meshes, with no correction. The electrons' responses are plain r²SCAN's. The spectrum is of independent electrons on a finer mesh, with the empty bands raised by HSE06's shift. Tauc's line is fitted where α is 30,000 to 200,000 per cm, and no gap is given where it ends well below the cells' lowest transitions. The index is at 633 nm, from ε∞ in a finite field, with that spectrum's dispersion.", "check_against_measurements": {"summary": "Against measurements on dense films and bulk glasses of oxides and oxynitrides, this method's mean error, and its root-mean-square error in a change, were: density 1% low and 5% (45 cases); Young's modulus 18% low and 21% (29 cases); index 1% high and 3% (34 cases); dielectric constant κ 3% low and 37% (76 cases); Tauc gap 13% low and 23% (31 cases, and 1 with no value). Over amorphous materials of all sorts, they were 1% high and 2% for 50 bond lengths, and 1% high and 13% for 53 coordination numbers. No formation energy or thermal conductivity was compared.", "properties": {"density": {"bar": "met", "least_change_taken_as_resolved": "12%"}, "Young's modulus": {"bar": "missed, with an error in a change of 21% (23% among films), against a bar of 11% and 64% for predicting no change", "least_change_taken_as_resolved": "26%"}, "refractive index": {"bar": "missed, with an error in a change of 4.1% among films, against a bar of 3.5% and 19% for predicting no change", "least_change_taken_as_resolved": "7%"}, "dielectric constant κ": {"bar": "missed, with an error in a change of 37% (45% among films), against a bar of 15% and 90% for predicting no change", "least_change_taken_as_resolved": "57%"}, "Tauc gap": {"bar": "missed, with an error in a change of 23%, against a bar of 9% and 39% for predicting no change", "least_change_taken_as_resolved": "26%"}, "mean bond length": {"bar": "missed, with an error in a change of 2.7% among films, against a bar of 2% and 22% for predicting no change", "least_change_taken_as_resolved": "4%"}, "mean coordination number": {"bar": "missed, with an error in a change of 13% (15% among films), against a bar of 10% and 69% for predicting no change", "least_change_taken_as_resolved": "17%"}}}, "atoms_in_the_cell": {"Al": 2, "O": 58, "Sr": 13, "Y": 28}, "density_g_per_cm3": 4.794, "youngs_modulus_gpa": 83.083, "mean_coordination": 5.814, "mean_bond_length_angstrom": 2.339, "formation_energy_ev_per_atom": -3.557, "static_dielectric_constant": 16.513, "refractive_index": 1.916, "tauc_gap_ev": 5.013, "bulk_modulus_gpa": 66.15, "shear_modulus_gpa": 32.186, "electronic_dielectric_constant": 3.566, "hse06_gap_between_levels_at_gamma_ev": 4.762, "failures": [], "structure_from_the_learned_potential": {"cubic_cell_side_angstrom": 11.752, "positions_angstrom": {"Al": [[1.892, 7.76, 8.302], [6.024, 2.869, 7.233]], "O": [[7.631, 4.336, 3.448], [7.119, 1.539, 2.152], [4.869, 7.919, 11.299], [11.416, 11.674, 7.082], [3.722, 1.62, 2.793], [10.042, 1.454, 4.646], [6.463, 0.975, 10.644], [9.359, 11.512, 8.633], [1.167, 2.092, 0.836], [0.69, 2.998, 9.705], [5.851, 8.977, 5.66], [3.826, 11.284, 6.158], [4.735, 2.116, 8.189], [10.873, 10.978, 2.683], [2.287, 4.584, 3.127], [8.211, 6.859, 0.849], [3.996, 6.225, 5.053], [6.756, 7.295, 8.171], [6.928, 1.536, 6.444], [10.387, 5.651, 2.511], [10.201, 8.096, 7.61], [1.972, 3.664, 6.944], [10.269, 2.864, 1.888], [10.389, 8.841, 10.577], [8.536, 10.884, 5.65], [3.679, 1.949, 11.291], [0.987, 5.272, 0.395], [3.787, 4.668, 9.514], [1.292, 6.622, 7.056], [9.954, 2.203, 10.712], [6.708, 3.963, 8.409], [1.31, 11.171, 4.623], [1.358, 9.375, 7.699], [0.023, 11.32, 10.418], [10.448, 5.457, 10.167], [1.538, 10.539, 1.142], [3.713, 10.808, 10.942], [4.679, 4.724, 1.28], [1.311, 7.281, 4.235], [11.466, 4.961, 5.172], [7.847, 9.175, 2.632], [11.359, 8.155, 1.557], [5.38, 9.978, 1.462], [2.322, 0.668, 8.903], [5.733, 11.443, 4.062], [3.431, 9.434, 3.393], [8.934, 11.436, 0.371], [8.974, 6.833, 4.885], [7.329, 9.121, 10.451], [1.36, 7.489, 9.934], [7.609, 3.839, 11.713], [5.556, 3.921, 5.914], [2.499, 7.406, 1.58], [3.66, 7.791, 8.204], [5.93, 7.021, 2.73], [10.859, 8.873, 4.4], [10.034, 2.712, 7.789], [6.004, 10.693, 8.472]], "Sr": [[0.185, 1.354, 2.897], [8.679, 7.262, 9.673], [8.734, 3.855, 9.498], [5.999, 2.401, 4.049], [11.645, 4.58, 7.912], [6.647, 5.904, 5.0], [3.315, 8.42, 5.767], [5.561, 3.384, 10.522], [8.358, 11.483, 3.064], [3.131, 6.201, 11.103], [8.15, 8.564, 6.431], [4.917, 5.647, 7.679], [5.31, 0.542, 1.029]], "Y": [[6.794, 8.481, 0.668], [10.873, 10.334, 0.479], [9.091, 1.133, 6.64], [2.023, 5.102, 5.387], [6.995, 5.173, 1.532], [4.652, 0.356, 9.444], [7.906, 11.183, 10.151], [1.937, 0.378, 11.242], [2.715, 2.949, 8.789], [1.838, 11.387, 7.046], [11.121, 1.3, 9.123], [8.595, 1.997, 0.69], [11.491, 3.535, 11.659], [3.465, 9.289, 0.765], [6.068, 11.153, 6.244], [11.181, 7.163, 5.706], [1.0, 9.26, 3.042], [3.888, 6.258, 2.834], [11.51, 7.018, 11.237], [0.729, 6.056, 2.439], [5.456, 8.648, 9.222], [5.808, 9.225, 3.512], [3.021, 3.144, 1.445], [10.796, 10.954, 4.995], [9.807, 4.045, 3.775], [3.472, 11.544, 4.009], [9.421, 7.643, 2.808], [11.04, 9.811, 8.685]]}}, "structure_relaxed_by_dft": {"cubic_cell_side_angstrom": 11.688, "positions_angstrom": {"Al": [[1.887, 7.684, 8.266], [5.968, 2.858, 7.164]], "O": [[7.53, 4.34, 3.378], [7.021, 1.583, 2.118], [4.877, 7.898, 11.261], [11.35, 11.6, 7.029], [3.629, 1.632, 2.737], [9.966, 1.425, 4.598], [6.454, 1.05, 10.612], [9.325, 11.432, 8.57], [1.112, 2.052, 0.852], [0.69, 2.97, 9.722], [5.865, 8.921, 5.656], [3.809, 11.159, 6.111], [4.691, 2.093, 8.111], [10.8, 10.896, 2.687], [2.387, 4.568, 3.15], [8.158, 6.882, 0.779], [4.023, 6.23, 5.048], [6.756, 7.241, 8.174], [6.908, 1.555, 6.388], [10.275, 5.561, 2.276], [10.197, 7.969, 7.583], [1.874, 3.571, 6.92], [10.14, 2.763, 1.858], [10.378, 8.732, 10.571], [8.484, 10.802, 5.639], [3.623, 1.98, 11.162], [1.104, 5.099, 0.517], [3.729, 4.669, 9.417], [1.327, 6.526, 7.015], [9.846, 2.158, 10.609], [6.652, 3.959, 8.332], [1.313, 11.073, 4.601], [1.336, 9.284, 7.651], [0.003, 11.239, 10.375], [10.44, 5.374, 10.236], [1.549, 10.504, 1.164], [3.702, 10.77, 10.898], [4.622, 4.766, 1.208], [1.406, 7.264, 4.225], [11.557, 4.98, 4.759], [7.845, 9.143, 2.658], [11.266, 8.118, 1.602], [5.36, 9.993, 1.479], [2.286, 0.641, 8.858], [5.702, 11.421, 4.046], [3.461, 9.349, 3.365], [8.827, 11.348, 0.392], [8.993, 6.677, 4.849], [7.32, 9.106, 10.376], [1.326, 7.35, 9.873], [7.556, 3.891, 11.595], [5.451, 3.901, 5.859], [2.388, 7.418, 1.543], [3.649, 7.763, 8.19], [5.891, 7.022, 2.702], [10.808, 8.764, 4.395], [10.029, 2.744, 7.717], [5.996, 10.672, 8.451]], "Sr": [[0.191, 1.323, 2.92], [8.637, 7.186, 9.758], [8.686, 3.846, 9.394], [5.878, 2.42, 3.99], [11.651, 4.637, 8.062], [6.594, 5.868, 4.955], [3.316, 8.406, 5.755], [5.51, 3.415, 10.45], [8.304, 11.495, 3.043], [3.146, 6.169, 11.065], [8.149, 8.461, 6.421], [4.902, 5.652, 7.63], [5.216, 0.595, 1.018]], "Y": [[6.791, 8.54, 0.673], [10.782, 10.272, 0.51], [9.071, 1.136, 6.59], [2.101, 5.018, 5.376], [6.908, 5.208, 1.477], [4.62, 0.378, 9.41], [7.86, 11.164, 10.072], [1.897, 0.39, 11.198], [2.691, 2.906, 8.766], [1.823, 11.311, 6.994], [11.083, 1.29, 9.053], [8.448, 1.989, 0.607], [11.347, 3.514, 11.654], [3.459, 9.257, 0.765], [6.063, 11.105, 6.221], [11.174, 7.082, 5.672], [1.025, 9.177, 3.014], [3.82, 6.326, 2.836], [11.5, 6.945, 11.311], [0.689, 5.919, 2.569], [5.452, 8.62, 9.186], [5.806, 9.195, 3.513], [2.912, 3.217, 1.384], [10.72, 10.84, 4.964], [9.702, 4.022, 3.659], [3.45, 11.482, 3.963], [9.371, 7.576, 2.781], [10.989, 9.719, 8.674]]}}, "run_times": ["melt and quench on the learned potential PET-MAD-S 1.6 (with VASP's single points, to correct its pressure), 6 runs (99 to 101 atoms): 7,538 to 12,493 s each on 4 vCPUs (AMD EPYC).", "r²SCAN+rVV10 relaxation in VASP, 6 runs (99 to 101 atoms): 244 to 1,392 s each on 16 vCPUs (AMD EPYC, Intel Xeon).", "r²SCAN response to a field in VASP, 4 runs (101 atoms): 1,128 to 3,658 s each on 16 vCPUs (AMD EPYC, Intel Xeon).", "r²SCAN+rVV10 force constants in VASP, 4 runs (101 atoms): 710 to 1,153 s each on 16 vCPUs (AMD EPYC, Intel Xeon).", "r²SCAN+rVV10 elastic constants in VASP, 6 runs (99 to 101 atoms): 841 to 1,656 s each on 16 vCPUs (AMD EPYC, Intel Xeon).", "HSE06 levels in VASP, 4 runs (101 atoms): 158 to 619 s each on 16 vCPUs (AMD EPYC, Intel Xeon).", "r²SCAN optical spectrum in VASP, 4 runs (101 atoms): 887 to 1,346 s each on 16 vCPUs (AMD EPYC, Intel Xeon)."]}